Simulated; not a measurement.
{"fragment": "SiH3SiH2", "formula": "Si2H5", "covered_by": "Cl*, 6 in the cell, or 5.9 a nm²", "face": "Ru(0001)", "about": "Part of a network of reactions for the thermal atomic layer deposition of Ru on itself. The slab was cut from the crystal at rev-vdW-DF2's lattice (a = 2.711, c = 4.276 Å), and is 6.4 Å thick, with its lowest 50% of atoms held. In rev-vdW-DF2's tests of this slab with Cl, CO and an adatom, a finer k-mesh than the energies' moved an energy of adsorption by up to 0.01 eV (0.5%), a wider cell (where the site was the same) by 0.01 eV (0.6%), and more held layers by 0.07 eV (3.3%), where the percentages are of those energies' mean size.", "method": "Plane-wave PAW DFT in our DFT code. rev-vdW-DF2 made the structures and vibrations, from starts that learned potentials proposed, and r²SCAN+rVV10, optB88-vdW and RPBE are single points on those structures. optB88-vdW is close kin to rev-vdW-DF2, so their agreement shows little. RPBE has no dispersion, so it binds large fragments too weakly, to the slab and to each other. A star marks what is adsorbed. Energies are electronic, with no zero-point energy unless they say so. PET-MAD ran with D3 dispersion. The slab is Ru64, with its lowest 32 atoms held, in a cell of 1.02 nm² by 22.5 Å, with a dipole correction. Its k-mesh is 2×2 shifted for structures and 3×3 shifted for energies, which are extrapolated from a Gaussian smearing of 0.2 eV. Each energy had a search for lower electronic states. rev-vdW-DF2's also tested for a magnet, and the other methods have spin only where it found one. In a bond or a structure the slab's atoms are marked (s) and the layer's (l), and z is from the slab's highest atom under the layer alone. Atoms count as bonded within 1.22 times the sum of their covalent radii plus 0.1 Å, and hollows of different stacking aren't told apart. Wavenumbers are with the slab held still, so by the reduced mass the stretch of a bond to one of its atoms is too low, by up to about half where that atom is much the lighter. The layer is held still too, so the stretch of a heavy atom's bond to one of its light atoms can be several times too low. The layer's copies are spectators, and whatever the equation names is added to them. Every structure has that same count, which stay whole on the slab but are arranged anew, and its energy is taken against the layer alone, as its own search arranged it, which needn't be the lowest way. What is added can squeeze the spectators into the rest of a small cell, which can cost more than on a wide face at this coverage. Only a metal atom that is added, bare or in a complex, may bond to spectators, and not if one of its ligands is their like. Any other bond to one counts as another species, and so as another step. Whether such a layer would form, or last at a process's temperature, isn't tested here.", "the_layer_alone_in_rev-vdW-DF2": {"copies_by_their_bonds": {"Cl to 3 Ru": 4, "Cl to 2 Ru": 2}}, "known_errors": ["Against 9 binding energies of H, O and small molecules on Ru, Rh and Ir, derived from measurements, the mean absolute error was 0.33 eV (29% of the mean size) in rev-vdW-DF2, 0.49 (43%) in r²SCAN+rVV10, 0.33 (29%) in optB88-vdW and 0.29 (25%) in RPBE. In rev-vdW-DF2, all of them were too strong. RPBE's error is mostly that of NH₃ and two alkanes, which it binds too weakly or not at all. In rev-vdW-DF2, 7 differences between them of over 0.2 eV (0.61 on average) were 25% off, and 100% had the right sign. So rev-vdW-DF2 missed our pass mark (0.2 eV and 25%, with differences under 50% off and 85% right in sign). Trends between faces are barely tested. No measured case had a halogen, a precursor or a large ligand, or was on Mo or a compound.", "That check is of clean faces. Among spectators only two values were checked, water's binding among O on Ru and CO's barrier to burning among O on Rh (with 0.44 of a layer, against the measured 0.5), and the mean absolute error was 0.18 eV (20% of the mean size) in rev-vdW-DF2, 0.33 (37%) in r²SCAN+rVV10, 0.18 (21%) in optB88-vdW and 0.27 (30%) in RPBE. These are too few for a pass.", "A lower arrangement may exist. A fragment that is no step's reactant has seldom had such a start.", "Of 161 random states and tops on covered faces, a search twice as long from another seed found one lower by over 0.1 eV for 29 (18%), by 1.12 eV at most, and only a higher one for 25. It found one for 1 of the 2 that had none.", "In 14 random cases with no spin in the narrower cells, VASP's r²SCAN+rVV10 gave the saddles' heights over their two ends within 0.008 eV of this program's on average (1.0% of their mean size), and 0.04 eV at worst."], "search": "The learned potential PET-MAD relaxed 72 starts, and then 32 changes to the lowest. Some were set aside, as it bonded to a spectator (21 starts); it broke up (6 starts). Another learned potential relaxed the lowest again. DFT relaxed 5 of the proposed structures.", "reaction": "2 SiH4(g) → SiH3SiH2* + 1.5 H2(g)", "its_energy_eV": {"covered": {"rev-vdW-DF2": -2.79, "r²SCAN+rVV10": -3.15, "optB88-vdW": -2.48, "RPBE": -1.39, "range": "1.76 eV, 72% of their mean size (0.67 eV without RPBE)", "signs": "agree"}, "clean": {"rev-vdW-DF2": -4.57, "r²SCAN+rVV10": -5.2, "optB88-vdW": -4.14, "RPBE": -3.38}}, "rise_from_the_clean_face_eV": {"rev-vdW-DF2": 1.78, "r²SCAN+rVV10": 2.05, "optB88-vdW": 1.66, "RPBE": 1.99, "range": "0.39 eV, 21% of their mean size (0.39 eV without RPBE)", "signs": "agree"}, "in_rev-vdW-DF2": {"bonded": "Si to 3 Ru (×2); H to 1 Ru (×3)", "bonded_on_the_clean_face": "Si to 3 Ru (×2); H to 1 Ru (×3)", "bonds_to_the_slab_Å": {"Si1–Ru(s)": [2.33, 2.37, 2.4], "H3–Ru(s)": [1.72], "Si4–Ru(s)": [2.35, 2.4, 2.44], "H6–Ru(s)": [1.68], "H7–Ru(s)": [1.7]}, "own_bonds_Å": {"Si1–H2": 1.49, "Si1–H3": 1.77, "Si1–Si4": 2.8, "Si4–H5": 1.49, "Si4–H6": 1.85, "Si4–H7": 1.81}, "bader_charge_e": 0.82, "bader_charges_e": {"Si1": 1.41, "H2": -0.6, "H3": -0.37, "Si4": 1.55, "H5": -0.59, "H6": -0.24, "H7": -0.33}, "work_function_eV": {"the_layer_alone": 5.26, "with_it": 5.42}, "wavenumbers_cm-1": "169 205 214 284 340 366 485 519 525 549 557 569 579 680 808 924 1647 1707 1784 2136 2177", "to_the_nearest_spectators_Å": ["H3–Cl(l) 3.00", "Si4–Cl(l) 3.12", "Si4–Cl(l) 3.15"], "structure_Å": "Si1 0.00 0.00 1.79; H2 -0.14 -0.11 3.27; H3 1.54 -0.87 1.73; Si4 1.37 2.45 1.79; H5 1.39 2.46 3.28; H6 1.36 4.29 1.63; H7 2.89 1.47 1.69; Ru(s) 1.40 -0.84 0.02; Ru(s) -0.02 1.56 0.05; Ru(s) -1.43 -0.87 0.11; Ru(s) 2.75 1.51 0.01; Ru(s) 1.34 3.95 -0.01; Cl(l) 1.35 -3.86 1.89; Cl(l) -1.39 3.76 2.39; Cl(l) 4.09 3.93 2.38"}, "doubts": ["Some of these results are doubtful; see the notes after them."], "notes_on_the_results": {"doubts": ["In rev-vdW-DF2 1 of 2 starts of SiH3SiH2* on the clean face didn't stay as they were. The lowest of those became SiH2SiH2* + H*, 0.40 eV below the given state, which may be short-lived."]}, "run_times": ["a search for a fragment's layers with the learned potential PET-MAD (77 atoms): 969 s on 16 vCPUs (AMD EPYC).", "anneals by molecular dynamics, and relaxations with a learned potential, and not DFT (70 atoms): 92 s on one shared H100.", "relaxations with a learned potential, and not DFT, 2 runs (70 to 77 atoms): 1 s each on one shared H100.", "rev-vdW-DF2 relaxation of a slab in our DFT code, 9 runs (70 to 77 atoms): 33 to 196 s each on 16 vCPUs (AMD EPYC, Intel Xeon).", "rev-vdW-DF2 single point on a slab in our DFT code, with a search for lower electronic states, 3 runs (70 to 77 atoms): 41 to 268 s each on 16 vCPUs (AMD EPYC, Intel Xeon).", "a search for a fragment's poses with the learned potential PET-MAD (71 atoms): 113 s on 16 vCPUs (AMD EPYC).", "a search for a fragment's poses among spectators with the learned potential PET-MAD (77 atoms): 403 s on 16 vCPUs (Intel Xeon).", "r²SCAN+rVV10 single point on a slab in our DFT code, with a search for lower electronic states, 2 runs (70 to 77 atoms): 159 to 275 s each on 16 vCPUs (Intel Xeon).", "optB88-vdW single point on a slab in our DFT code, with a search for lower electronic states, 2 runs (70 to 77 atoms): 43 to 64 s each on 16 vCPUs (AMD EPYC, Intel Xeon).", "RPBE single point on a slab in our DFT code, with a search for lower electronic states, 2 runs (70 to 77 atoms): 26 to 42 s each on 16 vCPUs (AMD EPYC).", "rev-vdW-DF2 force constants of an adsorbate by finite differences in our DFT code, 2 runs (77 atoms): 218 to 344 s each on 16 vCPUs (AMD EPYC, Intel Xeon)."]}